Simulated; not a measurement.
{"formula": "NaSnP", "space_group": "P6_3mc", "property": "Mössbauer parameters", "of": {"nucleus": "119Sn"}, "method": {"name": "r²SCAN+rVV10", "program": "dft", "known_error": "In our tests its isomer shifts missed 27 measured ones by 0.12 mm/s on average, and its splittings were typically a quarter off, and too large for tin(II)."}, "notes": ["The parameters are for atoms at rest. Velocities are for the γ ray of 23.87 keV. The splitting has the sign of eQVzz, for the excited level's tabulated quadrupole moment Q of −132 mb (Stone, IAEA, INDC(NDS)-0833, 2021).", "The isomer shift is against CaSnO₃ or SnO₂, from the density at the nucleus by a straight line that is fitted to the measured shifts of 27 sites. How well it ranks similar crystals hasn't been tested.", "Spin–orbit coupling is left out, which can move the gradients at and beside Sn. In our tests it moved some heavy elements' by next to nothing, and Bi's in Bi₂Se₃ by over half."], "caution": "The crystal's structure or ground state is in some doubt; see the notes after the results.", "values": {"sites": {"Sn": {"isomer_shift_mm_per_s": 2.25, "quadrupole_splitting_mm_per_s": 1.44, "Vzz_1e21_V_per_m2": -17.3, "asymmetry": 0, "Vzz_axis": "along c"}}}, "structure": {"cell": {"a": 3.887, "c": 11.529}, "sites": [["Na", "2b", "1/3", "2/3", 0], ["Sn", "2a", 0, 0, 0.2215], ["P", "2b", "1/3", "2/3", 0.3353]], "relaxed_in": "r²SCAN+rVV10", "starting_structure": "a calculated one from the Materials Project"}, "ground_state": {"method": "r²SCAN+rVV10", "program": "dft", "energy_above_hull_meV_per_atom": 0, "magnetic_order": "none"}, "notes_on_the_results": {"notes": ["By Löwdin's projections, Sn's valence shell holds 1.56 s and 2.44 p electrons, of which the p orbital along the axis of Vzz holds 1.07 electrons, and the two across it 0.69 each on average. These counts move charge from anions to cations, so they compare only between sites with like neighbours, and to about 0.03 electron. In our tests such counts followed large changes of a gradient, but not always those of about 10%. In a few test crystals an s electron was worth about +3.6 mm/s of shift, and a p electron −0.4.", "The remaining notes are on the crystal's structure and ground state.", "At its size, the gap in r²SCAN+rVV10 is typically 20 to 40% too narrow, by our tests, and can be under half the real one."]}, "run_times": {"this_property": ["r²SCAN+rVV10 single point with electric field gradients (6 atoms, 400 k-points): 9 s on 4 vCPUs (AMD EPYC).", "r²SCAN+rVV10 single point (6 atoms, 400 k-points): 14 s on 4 vCPUs (AMD EPYC).", "Together these used 92 vCPU-seconds."]}}